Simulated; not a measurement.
{"formula": "Nb2VIr", "space_group": "Ama2", "property": "electric field gradients and quadrupole couplings", "method": {"name": "r²SCAN", "program": "dft", "known_error": "These runs use's own PAW data, which differ from the ground state's."}, "notes": ["The gradients are for atoms at rest. Vzz is the tensor's principal value of largest size. A coupling is the size of eQVzz/h, for the isotope's tabulated quadrupole moment Q (Stone, IAEA, INDC(NDS)-0833, 2021). A site's number counts its element's sites in the structure's order.", "Spin–orbit coupling is left out, which can move the gradients at and beside Ir. In our tests it moved some heavy elements' by next to nothing, and Bi's in Bi₂Se₃ by over half."], "caution": "Some of these results are doubtful; see the notes after them.", "structure": {"cell": {"a": 5.063, "b": 7.101, "c": 7.086}, "sites": [["Nb", "4a", 0, 0, 0], ["Nb", "4b", 0.25, 0.1246, 0.3814], ["V", "4b", 0.25, 0.3761, 0.1303], ["Ir", "4b", 0.25, 0.2474, 0.7533]], "relaxed_in": "r²SCAN", "starting_structure": "a calculated one from the Open Quantum Materials Database"}, "values": {"sites": {"Nb1": {"Vzz_1e21_V_per_m2": 10.7, "asymmetry": 0.01, "isotope": "93Nb", "quadrupole_coupling_size_MHz": 82.7, "highest_NQR_line_MHz": 13.8}, "Nb2": {"Vzz_1e21_V_per_m2": 8.12, "asymmetry": 0.23, "isotope": "93Nb", "quadrupole_coupling_size_MHz": 62.8, "highest_NQR_line_MHz": 10.4}, "V": {"Vzz_1e21_V_per_m2": 0.71, "asymmetry": 0.72, "isotope": "51V", "quadrupole_coupling_size_MHz": 0.889, "highest_NQR_line_MHz": 0.18}, "Ir": {"Vzz_1e21_V_per_m2": -2.25, "asymmetry": 0.56, "Vzz_axis": "at 63° to its shortest bond (to V)", "isotope": "191Ir", "quadrupole_coupling_size_MHz": 44.4, "highest_NQR_line_MHz": 23.3}}}, "ground_state": {"method": "r²SCAN", "program": "dft", "energy_above_hull_meV_per_atom": 49, "magnetic_order": "none"}, "notes_on_the_results": {"notes": ["By Löwdin's projections in the DFT code, Ir's d orbitals hold 7.82 electrons, and dxy + dx²−y² − (dxz + dyz)/2 − dz² is 0.00, with z along the axis of Vzz. These counts move charge from anions to cations, so they compare only between sites with like neighbours, and to about 0.03 electron. A positive imbalance makes Vzz more positive, but uneven p orbitals, which aren't counted, often outweigh it.", "The gradient at Ir is less sure than the known error says.", "At Nb1, Nb2 and V, a coarser mesh of k-points may change the gradient by up to a quarter, or by 0.04 × 10²¹ V/m² where it is small."]}, "run_times": {"this_property": ["r²SCAN single point with electric field gradients (8 atoms, 3,072 k-points): 4.7 min on 4 vCPUs (Intel Xeon).", "r²SCAN single point with electric field gradients on a coarser k-mesh as a check (8 atoms, 1,458 k-points): 91 s on 4 vCPUs (Intel Xeon).", "r²SCAN single point (8 atoms, 700 k-points): 27 s on 4 vCPUs (AMD EPYC).", "Together these used 27 vCPU-minutes."]}}